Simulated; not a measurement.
{"formula": "Cs2RbUSe4", "space_group": "P2/m", "property": "magnetic ordering temperature, exchange couplings and magnons", "method": {"name": "r²SCAN+rVV10 fit to collinear orders' energies, with a classical Monte Carlo", "program": "The DFT code and UppASD 6.0.2", "known_error": "Our tests had too few crystals with such spins to give its error."}, "notes": ["The couplings are from the energies of collinear orders, with the relaxed crystal held. 14 runs were made, in cells of up to 32 atoms. The k-meshes have 24 to 48 points.", "The Curie–Weiss temperature is much rougher than an ordering temperature, and can have the wrong sign where couplings compete.", "With the same couplings, quantum spins S would have mean-field and Curie–Weiss temperatures (S + 1)/S times as large as these classical ones.", "The remaining notes are on the crystal's structure and ground state.", "A partly filled 5f shell has several states in r²SCAN, and a calculation can end in one that is up to 0.1 eV per atom above the lowest, with another gap and another ranking of the magnetic orders.", "The ground state's moments on uranium are the spins alone, without the orbital moments that spin–orbit coupling brings. The real moments on uranium, and their order, may be quite different, or they may vanish.", "r²SCAN puts the filled 5f levels of uranium too high and the empty ones too low, so the real gap may be much wider than r²SCAN's.", "With spin–orbit coupling a gap in r²SCAN+rVV10 is usually too narrow, so it needn't be nearer the real one than the gap without.", "r²SCAN+rVV10 can choose the wrong magnetic order, or give one to a crystal that really has none."], "structure": {"cell": {"a": 8.19, "b": 4.391, "c": 8.564, "beta": 107.5}, "sites": [["Cs", "1a", 0, 0, 0], ["Cs", "1e", 0.5, 0.5, 0], ["Rb", "1f", 0, 0.5, 0.5], ["U", "1g", 0.5, 0, 0.5], ["Se", "2m", 0.2965, 0, 0.6905], ["Se", "2n", 0.3093, 0.5, 0.3153]], "relaxed_in": "r²SCAN+rVV10", "starting_structure": "a calculated one from the Alexandria database"}, "values": {"neel_temperature_K": null}, "ground_state": {"method": "r²SCAN+rVV10", "program": "dft", "energy_above_hull_meV_per_atom": 31, "magnetic_order": "antiferromagnetic"}, "notes_on_the_results": {"notes": ["Because of the f moments of U, none of the figures below is given as a value.", "They are fitted to E = −Σ J e·e over pairs of unit vectors, so a positive J favours parallel spins. There are 4 couplings, out to 8.8 Å, which take in those of longer bonds. Of the couplings, 2 are too small to tell from none, and taken as none. The fit misses the energies by 0.26 meV per spin, where those energies span 5.5 meV per spin. So large a misfit could hide weak couplings that matter, so the results are rough. The spins are U 1.0 μB, as their shares of the net moment when all are parallel. Spin–orbit coupling is left out, and the functional describes the f moments of U badly, so what follows may be far from the truth.", "The chief couplings in meV, each with the first atom's number of such neighbours and how their spins lie: U–U −2.56 (2 at 4.39 Å, opposed), −0.53 (2 at 8.78 Å, parallel).", "All of one atom's couplings add up to: U +4.05 meV. In such a sum each counts as positive where it favours this order. In the model, parallel spins lie 5.1 meV per spin above this order, with the structure held.", "In the model this order is stable against every small turn, so no spiral, canting or other order lies lower.", "In a classical Monte Carlo (UppASD) it is disordered even at a twenty-fifth of the 16 K of mean field, so no ordering temperature or magnons are given. Its couplings of over a twentieth of the strongest join the spins only into chains. The Curie–Weiss temperature is −24 K for these classical spins."]}, "run_times": {"this_property": ["r²SCAN+rVV10 single point, 14 runs (spin-polarised): from 14 s (16 atoms, 36 k-points) to 57 s (32 atoms, 24 k-points) on 16 vCPUs (Intel Xeon), summing to 6.8 min.", "UppASD, classical Heisenberg Monte Carlo temperature scan with the model's ground state and spin waves (2 spins and 4 couplings per cell, supercells of some thousands of spins): 5 s on 16 vCPUs (Intel Xeon).", "Together these used 1.8 vCPU-hours."]}}